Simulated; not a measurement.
{"formula": "YGe2NbO8", "space_group": "I-4m2", "property": "refractive index and optical absorption", "method": {"name": "r²SCAN by independent particles, moved to HSE06's gap, without excitons, local fields, phonons or spin–orbit coupling", "program": "dft", "known_error": "In our tests on 54 crystals with direct gaps over 1.2 eV, it missed the refractive index measured below the gap by 3% on average, while Abbe numbers were about a quarter too high, and absorption near the edge was often only half the measured."}, "notes": ["The onsets share the error of HSE06's gap. In our tests on 35 oxides of early transition metals to which it gave over 4 eV, HSE06's gap was always wider than the measured one, mostly an edge of absorption, by 1.0 eV on average.", "The remaining notes are on the crystal's structure and ground state.", "In a wide-gap oxide of Ti, V, Nb, Ta, Mo or W, the gap in r²SCAN is typically 0 to 15% below the measured edge of absorption, by our tests."], "values": {"refractive_index_at_long_wavelengths": 2.01, "electronic_permittivity": 4.05, "refractive_index_at_589_nm": 2.06, "refractive_index_at_589_nm_by_polarisation": {"across c": 2.02, "along c": 2.13}, "birefringence_at_long_wavelengths": 0.11, "birefringence_at_589_nm": 0.113, "abbe_number": 31, "onset_of_direct_absorption_at_1_per_μm_eV": 4.77, "onset_above_band_gap_eV": 0.23, "onset_of_direct_absorption_at_10_per_μm_eV": 4.93, "direct_absorption_at_589_nm_per_μm": 0, "efficiency_of_an_ideal_solar_cell_0.5_μm_thick_by_direct_absorption_percent": 0.0}, "structure": {"cell": {"a": 6.78, "c": 6.218}, "sites": [["Y", "2a", 0, 0, 0], ["Ge", "2b", 0, 0, 0.5], ["Ge", "2c", 0, 0.5, 0.25], ["Nb", "2d", 0, 0.5, 0.75], ["O", "8i", 0.1988, 0, 0.3193], ["O", "8i", 0.3242, 0, 0.9543]], "relaxed_in": "r²SCAN", "starting_structure": "a calculated one from the Alexandria database"}, "ground_state": {"method": "r²SCAN", "program": "dft", "energy_above_hull_meV_per_atom": 117, "magnetic_order": "none"}, "notes_on_the_results": {"notes": ["Every transition is moved up by 1.20 eV, which makes the least direct gap 4.76 eV, as in HSE06. The band gap in HSE06 is 4.54 eV, and without phonons nothing is absorbed between the two.", "The transition across r²SCAN's least direct gap, at Γ, is weak: its Kane energy 2|p|²/m is 0.06 eV, as a mean over polarisations (0.00 across c and 0.19 along c). The first transition at that point whose mean Kane energy is 1 eV or more lies 1.68 eV higher.", "The polarisations' onsets lie close together: their spread, from where one reaches 1 per μm to where all do, is 0.02 eV.", "Up to 12 eV, the mean ε₂, smoothed by 0.1 eV, has peaks of 3.0 at 5.4 eV, 4.0 at 6.3 eV, 5.7 at 8.7 eV and 4.0 at 10.3 eV."]}, "run_times": {"this_property": ["HSE06 single point with band energies (12 atoms, 32 k-points, bands at 2 k-points): 14 s on 16 vCPUs (AMD EPYC).", "r²SCAN single point with independent-particle optics (12 atoms, 5×5×5 k-mesh, 93 bands, k·p interpolation between the k-points): 37 s on 4 vCPUs (AMD EPYC).", "r²SCAN single point with independent-particle optics (12 atoms, 5×5×5 k-mesh, 1 k-point for the optics, 31 empty bands): 12 s on 4 vCPUs (AMD EPYC).", "Together these used 7.0 vCPU-minutes."]}}